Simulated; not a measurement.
{"formula": "LaNi3As2", "space_group": "C2/m", "property": "plasma frequency and Fermi velocity", "method": {"name": "r²SCAN", "program": "The DFT code and BoltzTraP2 26.3.1", "known_error": "In our tests on 28 metals, its plasma frequencies missed the measured ones by 13% in the median and were mostly too high, most of all in the magnets Fe and FeSn, at 1.7 and 2.6 times the measured."}, "notes": ["BoltzTraP2 interpolated the bands from 2360 irreducible k-points. The sums over the Fermi surface are at 300 K, without spin–orbit coupling. The plasma frequency is Drude's, unscreened. All electrons are taken to have one mean free path λ, which isn't calculated. Correlations that make electrons heavier are left out."], "values": {"plasma_frequency_eV": 2.84, "rms_fermi_velocity_1e5_m_per_s": 2.53, "resistivity_times_mean_free_path_1e-16_ohm_m2": 17.0, "lowest_plasma_frequency_eV": 2.4, "highest_plasma_frequency_eV": 3.45, "resistivity_times_mean_free_path_along_best_axis_1e-16_ohm_m2": 11.9, "resistivity_times_mean_free_path_along_worst_axis_1e-16_ohm_m2": 24.9}, "structure": {"cell": {"a": 15.1, "b": 3.938, "c": 7.186, "beta": 114.63}, "sites": [["La", "4i", 0.1493, 0, 0.0687], ["Ni", "4i", 0.0399, 0, 0.385], ["Ni", "4i", 0.3118, 0, 0.5509], ["Ni", "4i", 0.4076, 0, 0.3441], ["As", "4i", 0.1892, 0, 0.6716], ["As", "4i", 0.4758, 0, 0.7876]], "relaxed_in": "r²SCAN", "starting_structure": "a calculated one from the Alexandria database"}, "ground_state": {"method": "r²SCAN", "program": "dft", "energy_above_hull_meV_per_atom": 65, "magnetic_order": "none"}, "notes_on_the_results": {"notes": ["The plasma frequency is 3.45 eV along b, 2.55 at 2° from the normal to the bc plane and 2.40 at 2° from c, with a root mean square of 2.84. On their own k-mesh, these sums have 0.78 states per eV and atom at the Fermi level.", "The resistivity times λ is 11.9 × 10⁻¹⁶ Ω m² along b, 19.0 at 9° from the normal to the bc plane and 24.9 at 9° from c, with a harmonic mean of 17.0."]}, "run_times": {"this_property": ["r²SCAN single point with band energies, 9 runs (12 atoms, 240 k-points): from 14 s (bands at 112 k-points) to 35 s (bands at 787 k-points) on 16 vCPUs (AMD EPYC), summing to 4.2 min.", "BoltzTraP2, band interpolation and Boltzmann transport, 4 runs (12 atoms, 8 bands): from 4 s (112 irreducible k-points) to 24 s (2,360 irreducible k-points) on 4 vCPUs (AMD EPYC), summing to 37 s.", "Together these used 69 vCPU-minutes."]}}